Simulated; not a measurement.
{"formula": "CoNi3Rh3", "space_group": "P6_3/m", "property": "magnetocrystalline anisotropy and orbital moments", "method": {"name": "r²SCAN with spin–orbit coupling, in the projected form, by second variation, summed by tetrahedra, without the spins' canting", "program": "dft", "known_error": "On 20 ferromagnetic metals in our tests, given their measured structures and orders, it had the measured easy direction for 16 and the anisotropy constant within a factor of two for 10, but another order can reverse its sign. r²SCAN has no unique form for spins that can tilt. On 60 random magnets with small cells, in the DFT code but with smearing, older PAW data and coarser k-meshes, the spin–orbit part in its multicollinear form, which we trust less, differed from the projected form's by a median of 21%, and had the other sign for 6."}, "notes": ["The anisotropy field is 2K/M, the magnetic hardness is √(K/μ₀M²), and the bound on the energy product is for a coercivity as large as that field.", "The anisotropy is for 0 K, and includes the dipolar energy. We haven't tested the orbital moments against measurements.", "The remaining notes are on the crystal's structure and ground state.", "r²SCAN puts the magnetic metals Cr, Fe and Co too low in energy beside many of their compounds, so one that has been made can seem unstable, most of all where that element is among its competing phases.", "r²SCAN can give a metal moments that are too large, or that the real one lacks, and can choose the wrong order."], "caution": "The crystal's structure or ground state is in some doubt; see the notes after the results.", "values": {"anisotropy_constant_MJ_per_m3": 0.25, "anisotropy_energy_meV_per_magnetic_atom": 0.033, "easy_axis": "c", "direction_is_clear_of_the_k_point_error": true, "anisotropy_field_T": 0.58, "magnetic_hardness_parameter": 0.52, "bound_on_the_energy_product_kJ_per_m3": 232, "spin_magnetisation_T": 1.08, "orbital_moments_μB": {"spins along c": {"Co": 0.098, "Ni": 0.061, "Rh": 0.073}, "spins along a": {"Co": 0.086, "Ni": 0.06, "Rh": 0.07}}}, "structure": {"cell": {"a": 6.88, "c": 4.181}, "sites": [["Co", "2c", "1/3", "2/3", 0.25], ["Ni", "6h", 0.0441, 0.2272, 0.25], ["Rh", "6h", 0.4635, 0.373, 0.25]], "relaxed_in": "r²SCAN", "starting_structure": "a calculated one from the Alexandria database"}, "ground_state": {"method": "r²SCAN", "program": "dft", "energy_above_hull_meV_per_atom": 28, "magnetic_order": "ferromagnetic"}, "notes_on_the_results": {"notes": ["Spin–orbit coupling is added to the collinear state by second variation. In r²SCAN the spin moments within atomic spheres are Co 2.23, Ni 1.00, Rh 1.05 μB. The magnetic atoms are taken to be those of Co and Ni.", "The easy axis is c. Spins at right angles to it, along a, cost 0.0333 meV per magnetic atom more, so K = 0.249 MJ/m³, to within about 0.060 from the k-points and how they are summed.", "In meV per magnetic atom, the energy along a less that along c is made of +0.0285 from spin–orbit coupling in second variation with smearing, +0.0043 from removing the smearing and +0.0005 from the dipolar fields between the atoms (without a sample's shape). Half the change in each element's spin–orbit energy is Co +0.0113, Ni +0.0284, Rh −0.0243. That splits what two elements cause together equally between them, and would add up to the first part if second order were exact. Here the shares add up to +0.0155, which is far from it, so they are at best a rough guide to which element causes the anisotropy.", "Orbital moments are means over a site's atoms, projected on orthogonalised (Löwdin) atomic orbitals, in second variation, and positive where parallel to the atom's spin.", "The dipolar part is summed over the spin density of the run without spin–orbit coupling. It leaves out each atom's field on itself, taking an atom to be all the points that lie nearest to it. With touching spheres as the atoms, it would be +0.0006 meV per magnetic atom, in place of +0.0005.", "In its projected form, r²SCAN sees the spin density only along the direction that is being tested, so a tilt of the spins away from that direction has no exchange field. Symmetry lets the spins cant when they lie along some of these directions. The projected form leaves out the energy of that canting, which can exceed the whole anisotropy, and reverse its sign.", "The finest k-mesh has 8,748 points. The directions' energies are summed on it by tetrahedra, which have no smearing but converge more slowly with the k-mesh. The density, the spin and orbital moments and the elements' shares have a Gaussian smearing of 0.1 eV. The PAW data and the cutoff, of 561 eV, are the defaults of the DFT code.", "The remaining notes are on the crystal's structure and ground state.", "The ground state leaves out spin–orbit coupling, which is strong on Rh, and can change or remove the moments, and with them the order and any gap."]}, "run_times": {"this_property": ["r²SCAN single point (14 atoms, 324 k-points, spin-polarised): 47 s on 8 vCPUs (Intel Xeon).", "NumPy and SciPy, dipolar sum over the spin density: 9 s on 8 vCPUs (Intel Xeon).", "r²SCAN single point with force-theorem magnetic anisotropy, continued from the converged state, 2 runs (14 atoms, 324 k-points, spin-polarised): 8.9 min (2,592-point k-mesh for the non-self-consistent bands) and 21 min (8,748-point k-mesh for the non-self-consistent bands) on 8 vCPUs (Intel Xeon).", "Together these used 4.1 vCPU-hours."]}}